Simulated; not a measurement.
{"formula": "CrAmO6", "space_group": "C2", "property": "magnetic ground state among collinear orders", "method": {"name": "r²SCAN+rVV10", "program": "dft", "known_error": "On compounds of Ce, Yb and the actinides in our tests, it told rightly whether a magnet has a net moment or is an antiferromagnet in 29 of 41, and gave moments to 30 of 43 that have no magnetic order."}, "notes": ["The moments are spins alone, and a site's is that within a sphere whose radius is about 0.4 of its atom's shortest bond.", "A label such as O3 counts that element's sites, in the structure's order.", "The values with spin–orbit coupling rest on a further run, with no atom moved and the spins started along c. All the others leave it out.", "Nearly all the compounds of Am from which the hull is built are copies of like elements' compounds, so a missing competing phase is likelier than usual.", "A partly filled 5f shell has several states in r²SCAN, and a calculation can end in one that is up to 0.1 eV per atom above the lowest, with another gap and another ranking of the magnetic orders. In our tests against measurement, r²SCAN bound trivalent americium too weakly, by about 0.8 eV for each Am atom, and tetravalent by 0.4. So it can make americium divalent where it really isn't.", "The moments on americium are the spins alone, without the orbital moment, which opposes the spin and is usually as large or larger. The real moments on americium, and their order, may be quite different, or they may vanish.", "r²SCAN puts the filled 5f levels of americium too high and the empty ones too low, so the real gap may be much wider than r²SCAN's, as it was by 1.5 to 2 eV in our tests of three dioxides."], "caution": "Some of these results are doubtful; see the notes after them.", "values": {"magnetic_order": "ferromagnetic", "kind_of_order_is_decided_in_this_method": true, "net_moment_μB_per_formula_unit": 3.0, "magnetisation_T": 0.32, "site_moments_μB": {"Am": 2.57, "O3": -0.17}, "with_spin_orbit": {"sizes_of_spin_moments_μB": {"Am": 2.42, "O": {"from": 0.01, "to": 0.16}}, "net_spin_moment_μB_per_formula_unit": 2.88}, "without_it_on_the_same_k_points": {"sizes_of_spin_moments_μB": {"Am": 2.57, "O": {"from": 0.01, "to": 0.17}}, "net_spin_moment_μB_per_formula_unit": 3.0}, "list_of_orders": [{"order": "parallel spins", "energy_meV_per_magnetic_atom": 0}, {"order": "spins opposed in none of the Am–Am pairs at 4.28 Å, none at 4.36 Å and all at 6.24 Å", "energy_meV_per_magnetic_atom": 1.1}, {"order": "spins opposed in none of the Am–Am pairs at 4.28 Å, half at 4.36 Å and 3/4 at 6.24 Å", "energy_meV_per_magnetic_atom": 1.2}, {"order": "spins opposed in none of the Am–Am pairs at 4.28 Å, all at 4.36 Å and half at 6.24 Å", "energy_meV_per_magnetic_atom": 1.4}, {"order": "spins opposed in all of the Am–Am pairs at 4.28 Å, none at 4.36 Å and none at 6.24 Å", "energy_meV_per_magnetic_atom": 1.5}]}, "structure": {"cell": {"a": 4.357, "b": 11.697, "c": 4.28, "beta": 94.61}, "sites": [["Cr", "2a", 0, 0, 0], ["Am", "2a", 0, 0.7391, 0], ["O", "4c", 0.2007, 0.9093, 0.2247], ["O", "4c", 0.2291, 0.0806, 0.8044], ["O", "4c", 0.261, 0.7407, 0.7164]], "relaxed_in": "r²SCAN+rVV10", "starting_structure": "a guess, made by putting other elements into another crystal's structure, with its cell estimated from like compounds, by learned potentials and a fit to DFT's volumes"}, "ground_state": {"method": "r²SCAN+rVV10", "program": "dft", "energy_above_hull_meV_per_atom": 93}, "notes_on_the_results": {"notes": ["By their coarse meshes of k-points, the list's energies can be several meV off.", "This is the lowest state found from 14 collinear starts. The list's distances and energies, per Am, are from rougher runs with fewer k-points, on the structure relaxed from parallel spins. With the full k-points, and relaxed only where that promised a gain, the best other state lies 1.1 meV per Am higher. The list leaves out further states, from +1.5 up."]}}